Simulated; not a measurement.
{"formula": "Np2O4F", "space_group": "R-3m", "property": "relaxed structure and formation energy", "method": {"name": "r²SCAN", "program": "dft", "known_error": "On compounds of Pa to Cm in our tests, with or without rVV10, it missed over 50 measured formation enthalpies by 0.07 to 0.08 eV per atom and 147 volumes by 2.2% on average."}, "notes": ["A learned potential took the relaxation's first steps, and DFT finished it. No distortion of lower symmetry was looked for, except any that an order of spins or orbitals brings, so the crystal may be unstable against one.", "The values with spin–orbit coupling rest on a further run, with no atom moved and the spins started along c. All the others leave it out. With Pa to Cm we haven't tested the coupling's effect on the formation energy against measurement, and it can differ much between functionals and between programs.", "The hull is built from a list of measured and predicted phases of these elements, in the same method. Most of those were relaxed by a learned potential and then loosely by DFT, which in a few left the potential's cell as it was.", "In our tests the cohesive energies of Th to Cm missed by up to 1 eV per atom.", "The states at the Fermi level are averaged over about 0.1 eV.", "A label such as O1 counts that element's sites, in the structure's order.", "The formation energy is relative to α-Np, O₂ molecules and F₂ molecules.", "Our list of phases has no other structure of this formula, so none was compared.", "A partly filled 5f shell has several states in r²SCAN, and a calculation can end in one that is up to 0.1 eV per atom above the lowest, with another gap and another ranking of the magnetic orders.", "The moments on neptunium are the spins alone, without the orbital moment, which opposes the spin and is usually as large or larger. The real moments on neptunium, and their order, may be quite different, or they may vanish.", "Neptunium has no stable isotope, so this crystal is radioactive.", "r²SCAN can give a metal moments that are too large, or that the real one lacks, and can choose the wrong order."], "caution": "Some of these results are doubtful; see the notes after them.", "structure": {"cell": {"a": 3.755, "c": 23.168}, "sites": [["Np", "6c", 0, 0, 0.098], ["O", "6c", 0, 0, 0.1998], ["O", "6c", 0, 0, 0.4073], ["F", "3a", 0, 0, 0]], "relaxed_in": "r²SCAN", "before_relaxation": {"source": "a calculated one from the Alexandria database", "space_group": "R-3m", "cell": {"a": 3.757, "c": 23.169}, "sites": [["Np", "6c", 0, 0, 0.0985], ["O", "6c", 0, 0, 0.1991], ["O", "6c", 0, 0, 0.408], ["F", "3a", 0, 0, 0]]}}, "values": {"formation_energy_eV_per_atom": -3.471, "energy_above_hull_meV_per_atom": 86, "cohesive_energy_eV_per_atom": 6.47, "band_gap_eV": 0.0, "states_at_fermi_level_per_eV_per_atom": 0.79, "unenhanced_sommerfeld_coefficient_mJ_per_K2_per_mol_of_atoms": 1.86, "density_g_per_cm3": 9.81, "volume_Å3_per_atom": 13.47, "magnetic_order": "ferromagnetic", "kind_of_order_is_decided_in_this_method": false, "net_moment_μB_per_formula_unit": 5.0, "formation_energy_with_spin_orbit_eV_per_atom": -3.491, "band_gap_with_spin_orbit_eV": 0.0, "states_at_fermi_level_with_spin_orbit_per_eV_per_atom": 0.84, "dimensions_of_bonding": 3, "is_polar": false, "nearest_neighbours_Å": {"Np–O": 2.24, "Np–F": 2.27}, "neighbours": {"Np": "7 O (3 at 2.24, 3 at 2.32 and 1 at 2.36 Å) and 1 F at 2.27 Å [NpO₇F cube]", "O1": "4 Np (3 at 2.32 and 1 at 2.36 Å)", "O2": "3 Np at 2.24 Å", "F": "2 Np at 2.27 Å (180° apart)"}, "shortest_distances_of_other_pairs_Å": {"Np–Np": 3.76}, "lowest_mixture_of_other_formulas": [{"formula": "Np2O5", "space_group": "C2/c", "share_of_atoms": 0.5, "formation_energy_eV_per_atom": -3.315, "structure_is_from": "the Materials Project"}, {"formula": "NpO2", "space_group": "Fm-3m", "share_of_atoms": 0.321, "formation_energy_eV_per_atom": -3.689, "structure_is_from": "the Materials Project"}, {"formula": "NpF4", "space_group": "C2/c", "share_of_atoms": 0.179, "formation_energy_eV_per_atom": -4.0, "structure_is_from": "OQMD"}], "energy_above_that_mixture_meV_per_atom": 86}, "notes_on_the_results": {"notes": ["Another state ties with parallel spins, which are shown by convention.", "Through its 7 O and 1 F, Np shares edges with 9 Np, and a corner with 1 Np.", "The magnetic order is undecided, since the lowest states are too close to rank with confidence.", "r²SCAN puts the filled 5f levels of neptunium too high and the empty ones too low, which can close a gap, and then makes its magnetic order unreliable. Such salts are usually insulators, so the real crystal may well have a gap."]}, "run_times": {"relaxation_and_ground_state": ["The learned potential PET-OMat, first guess at the structure, which DFT may not use (7 atoms): 7 s on 4 vCPUs (AMD EPYC).", "r²SCAN single point, 14 runs: from 16 s (7 atoms, 338 k-points, light settings) to 2.1 min (7 atoms, 242 k-points, spin-polarised, light settings) on 4 vCPUs (Intel Xeon), summing to 12 min.", "r²SCAN single point, 10 runs (spin-polarised): from 15 s (7 atoms, 1,350 k-points) to 6.4 min (28 atoms, 256 k-points, light settings) on 16 vCPUs, summing to 17 min.", "r²SCAN relaxation, 2 runs (spin-polarised): 22 s (7 atoms, 400 k-points, 7 steps) and 5.8 min (14 atoms, 200 k-points, 11 steps) on 16 vCPUs.", "r²SCAN single point with band energies, 2 runs (7 atoms, 1,350 k-points, spin-polarised): 14 s (bands at 47 k-points) and 54 s (bands at 267 k-points) on 16 vCPUs.", "r²SCAN single point with density of states (7 atoms, 256 k-points, 2,048-point k-mesh for the density of states, spin-polarised): 8 s on 16 vCPUs (AMD EPYC).", "r²SCAN+SOC single point with density of states (7 atoms, 256 k-points, 2,048-point k-mesh for the density of states): 1.7 min on 16 vCPUs (Intel Xeon).", "Together these used 7.8 vCPU-hours."]}}